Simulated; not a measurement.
{"formula": "SrIr2Si2", "space_group": "P4/nmm", "property": "plasma frequency and Fermi velocity", "method": {"name": "r²SCAN", "program": "The DFT code and BoltzTraP2 26.3.1", "known_error": "In our tests on 28 metals, its plasma frequencies missed the measured ones by 13% in the median and were mostly too high, most of all in the magnets Fe and FeSn, at 1.7 and 2.6 times the measured."}, "notes": ["BoltzTraP2 interpolated the bands from 288 irreducible k-points. The sums over the Fermi surface are at 300 K, without spin–orbit coupling. The plasma frequency is Drude's, unscreened. All electrons are taken to have one mean free path λ, which isn't calculated. Correlations that make electrons heavier are left out."], "values": {"plasma_frequency_eV": 4.12, "rms_fermi_velocity_1e5_m_per_s": 5.32, "resistivity_times_mean_free_path_1e-16_ohm_m2": 16.3, "lowest_plasma_frequency_eV": 2.05, "highest_plasma_frequency_eV": 4.83, "resistivity_times_mean_free_path_along_best_axis_1e-16_ohm_m2": 12.0, "resistivity_times_mean_free_path_along_worst_axis_1e-16_ohm_m2": 58.9}, "structure": {"origin_choice": 2, "cell": {"a": 4.173, "c": 10.113}, "sites": [["Sr", "2c", 0.25, 0.25, 0.2522], ["Ir", "2a", 0.75, 0.25, 0], ["Ir", "2c", 0.25, 0.25, 0.6243], ["Si", "2b", 0.75, 0.25, 0.5], ["Si", "2c", 0.25, 0.25, 0.8774]], "relaxed_in": "r²SCAN", "starting_structure": "a calculated one from the Alexandria database"}, "ground_state": {"method": "r²SCAN", "program": "dft", "energy_above_hull_meV_per_atom": 81, "magnetic_order": "none"}, "notes_on_the_results": {"notes": ["The plasma frequency is 4.83 eV in the ab plane and 2.05 along c, with a root mean square of 4.12. On their own k-mesh, these sums have 0.40 states per eV and atom at the Fermi level.", "The resistivity times λ is 12.0 × 10⁻¹⁶ Ω m² in the ab plane and 58.9 along c, with a harmonic mean of 16.3.", "The remaining notes are on the crystal's structure and ground state.", "The crystal lies 81 meV per atom above another structure of this formula, one built by analogy with a form of BaIr₂Si₂, in space group P2_1/c."]}, "run_times": {"this_property": ["r²SCAN single point with band energies (10 atoms, 256 k-points, bands at 50 k-points): 34 s on 4 vCPUs (Intel Xeon).", "r²SCAN single point with band energies, 4 runs (10 atoms, 256 k-points): from 8 s (bands at 126 k-points) to 12 s (bands at 320 k-points) on 16 vCPUs (Intel Xeon), summing to 41 s.", "BoltzTraP2, band interpolation and Boltzmann transport, 3 runs (10 atoms, 9 bands): from 4 s (50 irreducible k-points) to 4 s (288 irreducible k-points) on 4 vCPUs (AMD EPYC), summing to 12 s.", "Together these used 14 vCPU-minutes."]}}